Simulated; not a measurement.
{"formula": "BaTiO3", "space_group": "P4mm", "property": "Raman spectrum", "method": {"name": "harmonic modes at Γ, from force constants, Born charges and Raman tensors by perturbation theory in r²SCAN, with Placzek's formula for a powder's areas at 532 nm and 300 K, off resonance", "program": "The DFT code, with our own scripts for the modes, their symmetries and their areas", "known_error": "In our tests on 40 insulators, half of 110 measured Raman lines were met within 1.4%, and nine in ten within 7%; none of those crystals had an imaginary mode at Γ."}, "notes": ["Strongest means of largest area. Widths aren't calculated, and a narrow line may stand taller.", "A mode whose frequency is imaginary or zero has no Raman strength.", "A negative frequency is an imaginary one.", "Stability away from Γ wasn't calculated.", "The remaining notes are on the crystal's structure and ground state.", "The gap in r²SCAN is typically 20 to 30% too narrow, by our tests."], "caution": "Some of these results are doubtful; see the notes after them.", "values": {"lines_allowed_by_symmetry": 8, "strongest_line_cm-1": null, "strongest_line_percent_of_area": null, "strongest_line_efficiency_1e-9_per_cm_per_sr": null, "total_efficiency_1e-9_per_cm_per_sr": null, "lines": [{"frequency_cm-1": -129, "symmetry": "E", "area_percent_of_strongest": null, "kinetic_energy_and_motion": "O 54%, Ti 46%; stretches Ti–O"}, {"frequency_cm-1": 167, "symmetry": "A1", "area_percent_of_strongest": null, "kinetic_energy_and_motion": "Ba 41%, O 37%, Ti 23%"}, {"frequency_cm-1": 176, "symmetry": "E", "area_percent_of_strongest": null, "kinetic_energy_and_motion": "Ba 41%, Ti 30%, O 29%"}, {"frequency_cm-1": 294, "symmetry": "B1", "area_percent_of_strongest": null, "kinetic_energy_and_motion": "O 100%"}, {"frequency_cm-1": 305, "symmetry": "E", "area_percent_of_strongest": null, "kinetic_energy_and_motion": "O 100%"}, {"frequency_cm-1": 358, "symmetry": "A1", "area_percent_of_strongest": null, "kinetic_energy_and_motion": "Ti 53%, O 47%"}, {"frequency_cm-1": 472, "symmetry": "E", "area_percent_of_strongest": null, "kinetic_energy_and_motion": "O 97%; stretches Ti–O"}, {"frequency_cm-1": 552, "symmetry": "A1", "area_percent_of_strongest": null, "kinetic_energy_and_motion": "O 96%; stretches Ti–O"}], "optical_modes_by_where_symmetry_allows_them": {"Raman": "B1", "Raman and infrared": "3A1 + 4E"}, "mean_electronic_permittivity": 5.46}, "measured": ["The measured highest Raman-active phonon that isn't an LO mode is 515 cm⁻¹, by Raman scattering, on a single crystal (Zhang et al., arXiv:2511.14974, 2025).", "A measured frequency includes anharmonicity, which a harmonic one leaves out, and a mode that the measurement doesn't see can lie higher.", "Measured: electronic permittivity 5.76 (approximate, square of visible refractive index 2.4).", "Measured: electronic permittivity 5.76 (square of refractive index)."], "structure": {"cell": {"a": 3.972, "c": 4.113}, "sites": [["Ba", "1a", 0, 0, 0], ["Ti", "1b", 0.5, 0.5, 0.4819], ["O", "1b", 0.5, 0.5, 0.0391], ["O", "2c", 0.5, 0, 0.5221]], "relaxed_in": "r²SCAN", "starting_structure": "a measured one from the Crystallography Open Database"}, "ground_state": {"method": "r²SCAN", "program": "dft", "energy_above_hull_meV_per_atom": 0, "magnetic_order": "none"}, "notes_on_the_results": {"notes": ["By the unsettled areas, the line of largest area above 50 cm⁻¹, at 552 cm⁻¹ and of symmetry A1, has an efficiency of 535 × 10⁻⁹ per cm and steradian, and 35% of the area of all the transverse lines above 50 cm⁻¹. Together, they have 1514 in the same unit.", "The line at 358 cm⁻¹ is 90% as strong as the strongest, so a small error could make them change places.", "No strongest line or area counts as a value, since the structure is unstable as calculated.", "With a least direct gap of only 2.70 eV in r²SCAN, the Raman strengths are rough, and in our test a gap of 1.2 eV gave ZnO the wrong strongest line. They grow fast as a gap narrows, so any error in the gap shows in them, and a laser of 2.33 eV that is near the real gap, or above it, gives other strengths, by resonance.", "An imaginary frequency means that in r²SCAN the crystal would distort along that vibration. Moving the atoms along the vibration at 129i cm⁻¹ would lower the space group to Cm or Pm, or further, depending on how its components are combined.", "Polar modes are given at their transverse frequencies, with only the Raman area that is scattered near those. Their longitudinal and oblique waves scatter at other frequencies, up to 739 cm⁻¹, and are left out of the lines, the total and the shares."]}, "run_times": {"this_property": ["r²SCAN DFPT Γ-point phonons, permittivity and Born charges with their ground state (5 atoms, 250 k-points, 360-point k-mesh for the field's response in a reduced basis): 2.4 min on 4 vCPUs (Intel Xeon).", "r²SCAN DFPT Raman tensors and χ⁽²⁾ with their ground state (5 atoms, 6×6×6 k-mesh, 8×8×8 k-mesh for the field's response in a reduced basis): 94 s on 16 vCPUs (Intel Xeon).", "Together these used 35 vCPU-minutes."]}}